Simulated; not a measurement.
{"formula": "SiC", "crystal": "4H-SiC", "space_group": "P6_3mc", "property": "how much a point defect lowers the lattice thermal conductivity", "of": {"defect": "Al on C's site", "site": "2b (0.3333, 0.6667, 0.4381)", "charge": -1, "unpaired_electrons": 0, "guest's_distance_from_that_site_in_r²SCAN_Å": 0.0, "masses_amu": {"Al": 27.0, "C": 12.0}, "1e20_per_cm3_as_percent_of_the_atoms": 0.1}, "series": ["Defects on C's site in 4H-SiC, at a charge of −1, as scatterers of heat", "Al on C's site in 4H-SiC, at each charge, as a scatterer of heat", "Al on C's site in different crystals, at a charge of −1, as a scatterer of heat"], "method": {"programs": "VASP 6.6.1 for the forces, phono3py 4.13 for three-phonon scattering and the Boltzmann equation, FourPhonon 1.3 for four-phonon scattering, and our own scripts for the sum over the three lowest branches, isotope scattering (by Tamura's formula), relaxations, force constants and T-matrix", "steps": ["The defect's spin and starting structure were taken from a separate search of ours in VASP, among several structures.", "It was relaxed in r²SCAN in supercells of 72 and 256 sites, and from r²SCAN's structure in HSE06 and in PBEsol in 72, each at that method's own lattice constants, in a uniform background charge. Since one k-point can distort a defect in the small supercell, r²SCAN relaxed it there with 3 symmetric ones, and the force that one alone then leaves was taken out of the other two methods' relaxations. Its distances and stretching constants are given for the large supercell in r²SCAN, and for the small one in the other two.", "In each of those, force constants were calculated for the guest and its first neighbours, and for any far-moved or spin-bearing atoms and their neighbours, by moves of ±0.02 Å, with symmetry used for equivalent atoms. In r²SCAN's small supercell that was done for the nearest 17 atoms, out to about the second neighbours, and every method takes the outer ones' part from there. HSE06 and PBEsol take the change from the small supercell to the large one from r²SCAN. Further out, to about 8 Å, the change in the force constants comes from the defect's strain and the pure crystal's third-order constants.", "Each phonon's rate of scattering is the T-matrix's, which holds to all orders for one defect in an endless crystal (after Mingo and others, 2010). It's averaged over the defect's orientations, multiplied by the concentration, and added to the phonon's other rates. A rate that is given for a frequency is a weighted mean over the phonons within about 12% of it, each scaled to it as the fourth power (or within about 20% and as the square, for the pure crystal's). So near a sharp resonance it can be far from the rate at that very frequency. Mass and bonds interfere, so their separate parts don't add up to the whole. A resonance here is a frequency at which one scattering channel's phase shift rises through an odd multiple of π/2, where that channel scatters as strongly as it can. It may be sharp or very broad, and is counted only if the shift goes on by at least 0.1π before it falls back. The shifts are found with the crystal's spectrum smoothed over about 0.2% of its highest frequency, so a resonance that needs a sharper feature of that spectrum, such as a flat band's edge, isn't counted. In 200 tests on coarser grids of frequencies and wavevectors, 96% gave the same result within 3%. In the others the lowest resonance moved by up to 60%, or was found on only one grid.", "The pure crystal was relaxed in each method, at 0 K and with no thermal expansion. HSE06's was relaxed in r²SCAN with the hybrid's change in the forces and stress added, as found in a supercell of 72 atoms.", "Its harmonic force constants come from moving each atom by ±0.02 Å, in r²SCAN in a supercell of 256 atoms. HSE06's and PBEsol's are those, plus the method's own difference from r²SCAN in 72 atoms. Each supercell has one k-point, away from Γ, and a cutoff of 420 eV. The dipoles' long-range part has VASP's Born charges in PBEsol, and the electronic permittivity in r²SCAN from our DFT code. It's multiplied by 1.02 in HSE06 and 0.92 in PBEsol, as fitted to their distant force constants.", "Its third- and fourth-order constants were fitted to the forces in small, randomly shaken supercells, in r²SCAN and in PBEsol. HSE06 has no fit of its own. It takes r²SCAN's, with the third order multiplied by 1.03, the ratio of the two methods' cubic forces in one shaken supercell.", "The conductivity is the lattice's alone, with three-phonon, four-phonon and natural isotope scattering, and is a mean over directions unless one is named. Relaxation times were summed over a mesh of 3,703 wavevectors, except in the three lowest branches, which our own script summed over 6,000 distinct ones that crowd towards Γ. There the three- and four-phonon rates are interpolated, with the three-phonon ones near Γ calculated on meshes two and four times as fine. For longer waves than were calculated, both are taken to fall as the square of the frequency. What the full solution of the Boltzmann equation adds to the relaxation times' result was taken from a mesh of 1,125 wavevectors, and the tunnelling between branches was added."], "known_error": "This method missed our pass mark against measurements at 300 K. For 11 impurities that give few free carriers, r²SCAN's added thermal resistivity is typically off by a factor of 1.6, either way, where the mark was 1.5. The worst three are off by 2.5 to 3, and the conductivity itself typically by 22%. Of 21 pairs of their samples that differ clearly, 15 are in the right order. A twelfth impurity gave no result. It's much worse for dopants that give free carriers. For five in Si, 3C-SiC and GaN, the measured added resistivity is typically four times r²SCAN's, and can be far more, probably because the carriers' own scattering is left out. So these values aren't those of a crystal with that many free carriers. The change in the force constants is cut off beyond the nearest atoms, in every method alike. Against r²SCAN's own forces for a frozen sound wave, on ten dopants, that put the bonds' part of the scattering off by about 10% in the middle of the acoustic band, and by a typical factor of 1.5 (2.7 at worst) at the lowest frequencies tested, either way. Against published calculations of 12 defects, r²SCAN's added resistivity is within 40% for nine. For three shallow dopants it's about two to four times smaller than theirs, which we haven't explained."}, "results": {"r²SCAN": {"mean_conductivity_at_300_K_without_free_carriers_W_per_m_K": {"pure": 412, "1e17 per cm³": 411, "1e18 per cm³": 401, "1e19 per cm³": 336, "1e20 per cm³": 194, "1e21 per cm³": 79.2}, "defects_per_cm3_that_lower_it_by": {"a tenth": 4.3e+18, "half": 8.3e+19}, "with_1e20_defects_per_cm3": {"fall_at_300_K_percent": 53, "added_thermal_resistivity_at_300_K_m_K_per_kW": 2.7, "conductivity_at_300_K_with_part_of_the_scattering_W_per_m_K": {"the change of mass alone": 358, "the change of the bonds alone": 214}, "other_conductivities_W_per_m_K": {"across c, at 300 K": {"pure": 438, "with_defects": 197}, "along c, at 300 K": {"pure": 360, "with_defects": 189}, "at 200 K": {"pure": 898, "with_defects": 343}, "at 400 K": {"pure": 260, "with_defects": 139}, "at 600 K": {"pure": 150, "with_defects": 93.1}, "with boundaries that limit free paths to 20 nm, at 300 K": {"pure": 32.1, "with_defects": 23.2}, "with boundaries that limit free paths to 100 nm, at 300 K": {"pure": 93.8, "with_defects": 48.1}, "with boundaries that limit free paths to 1000 nm, at 300 K": {"pure": 233, "with_defects": 92.5}}, "below_which_half_of_the_heat_is_carried_by_relaxation_times_at_300_K": {"frequency_THz": {"pure": 5.1}, "free_path_nm": {"pure": 700}}, "mean_scattering_rates_of_phonons_at_300_K_per_ns": {"2 THz": {"by_the_defects": 0.3, "by_their_mass_alone": 0.021, "by_their_bonds_alone": 0.27, "in_the_pure_crystal": 1.9}, "3 THz": {"by_the_defects": 1.8, "by_their_mass_alone": 0.11, "by_their_bonds_alone": 1.4, "in_the_pure_crystal": 6.6}, "4 THz": {"by_the_defects": 7.7, "by_their_mass_alone": 0.38, "by_their_bonds_alone": 5.1, "in_the_pure_crystal": 6.6}, "6 THz": {"by_the_defects": 300, "by_their_mass_alone": 2.5, "by_their_bonds_alone": 70, "in_the_pure_crystal": 22}, "8 THz": {"by_the_defects": 180, "by_their_mass_alone": 15, "by_their_bonds_alone": 210, "in_the_pure_crystal": 30}, "12 THz": {"by_the_defects": 130, "by_their_mass_alone": 11, "by_their_bonds_alone": 130, "in_the_pure_crystal": 100}}}, "lowest_resonance": {"frequency_THz": 6.0}, "the_guest's_neighbours": [{"to": "3 Si", "distance_Å": 2.17, "stretching_constant_eV_per_Å2": 17.8}, {"to": "1 Si", "distance_Å": 2.2, "stretching_constant_eV_per_Å2": 15.9}], "C's_neighbours_in_the_pure_crystal": [{"to": "3 Si", "distance_Å": 1.88, "stretching_constant_eV_per_Å2": 10.3}, {"to": "1 Si", "distance_Å": 1.89, "stretching_constant_eV_per_Å2": 9.6}], "principal_stiffnesses_against_moving_that_atom_alone_eV_per_Å2": {"Al": [24.3, 25.4, 25.4], "C in the pure crystal": [25.0, 25.5, 25.5]}}, "HSE06": {"mean_conductivity_at_300_K_without_free_carriers_W_per_m_K": {"pure": 454, "1e17 per cm³": 452, "1e18 per cm³": 438, "1e19 per cm³": 360, "1e20 per cm³": 201, "1e21 per cm³": 79.8}, "defects_per_cm3_that_lower_it_by": {"a tenth": 3.6e+18, "half": 6.9e+19}, "with_1e20_defects_per_cm3": {"fall_at_300_K_percent": 56, "added_thermal_resistivity_at_300_K_m_K_per_kW": 2.8, "conductivity_at_300_K_with_part_of_the_scattering_W_per_m_K": {"the change of mass alone": 391, "the change of the bonds alone": 222}, "other_conductivities_W_per_m_K": {"across c, at 300 K": {"pure": 482, "with_defects": 204}, "along c, at 300 K": {"pure": 396, "with_defects": 196}, "at 200 K": {"pure": 973, "with_defects": 346}, "at 400 K": {"pure": 287, "with_defects": 145}, "at 600 K": {"pure": 165, "with_defects": 98.2}, "with boundaries that limit free paths to 20 nm, at 300 K": {"pure": 33.0, "with_defects": 23.8}, "with boundaries that limit free paths to 100 nm, at 300 K": {"pure": 98.2, "with_defects": 49.2}, "with boundaries that limit free paths to 1000 nm, at 300 K": {"pure": 251, "with_defects": 94.1}}, "below_which_half_of_the_heat_is_carried_by_relaxation_times_at_300_K": {"frequency_THz": {"pure": 5.1}, "free_path_nm": {"pure": 820}}, "mean_scattering_rates_of_phonons_at_300_K_per_ns": {"2 THz": {"by_the_defects": 0.33, "by_their_mass_alone": 0.021, "by_their_bonds_alone": 0.29, "in_the_pure_crystal": 1.8}, "3 THz": {"by_the_defects": 1.9, "by_their_mass_alone": 0.11, "by_their_bonds_alone": 1.6, "in_the_pure_crystal": 6.0}, "4 THz": {"by_the_defects": 8.6, "by_their_mass_alone": 0.38, "by_their_bonds_alone": 5.7, "in_the_pure_crystal": 5.9}, "6 THz": {"by_the_defects": 310, "by_their_mass_alone": 2.5, "by_their_bonds_alone": 86, "in_the_pure_crystal": 20}, "8 THz": {"by_the_defects": 180, "by_their_mass_alone": 16, "by_their_bonds_alone": 200, "in_the_pure_crystal": 30}, "12 THz": {"by_the_defects": 130, "by_their_mass_alone": 11, "by_their_bonds_alone": 130, "in_the_pure_crystal": 91}}}, "lowest_resonance": {"frequency_THz": 5.9}, "the_guest's_neighbours": [{"to": "3 Si", "distance_Å": 2.16, "stretching_constant_eV_per_Å2": 18.5}, {"to": "1 Si", "distance_Å": 2.19, "stretching_constant_eV_per_Å2": 16.5}], "C's_neighbours_in_the_pure_crystal": [{"to": "3 Si", "distance_Å": 1.88, "stretching_constant_eV_per_Å2": 10.8}, {"to": "1 Si", "distance_Å": 1.89, "stretching_constant_eV_per_Å2": 10.1}], "principal_stiffnesses_against_moving_that_atom_alone_eV_per_Å2": {"Al": [24.4, 25.1, 25.1], "C in the pure crystal": [25.8, 26.3, 26.3]}}, "PBEsol": {"mean_conductivity_at_300_K_without_free_carriers_W_per_m_K": {"pure": 415, "1e17 per cm³": 413, "1e18 per cm³": 398, "1e19 per cm³": 320, "1e20 per cm³": 175, "1e21 per cm³": 68.4}, "defects_per_cm3_that_lower_it_by": {"a tenth": 2.9e+18, "half": 5.9e+19}, "with_1e20_defects_per_cm3": {"fall_at_300_K_percent": 58, "added_thermal_resistivity_at_300_K_m_K_per_kW": 3.3, "conductivity_at_300_K_with_part_of_the_scattering_W_per_m_K": {"the change of mass alone": 360, "the change of the bonds alone": 193}, "other_conductivities_W_per_m_K": {"across c, at 300 K": {"pure": 440, "with_defects": 177}, "along c, at 300 K": {"pure": 363, "with_defects": 171}, "at 200 K": {"pure": 888, "with_defects": 296}, "at 400 K": {"pure": 262, "with_defects": 127}, "at 600 K": {"pure": 151, "with_defects": 86.7}, "with boundaries that limit free paths to 20 nm, at 300 K": {"pure": 31.6, "with_defects": 22.6}, "with boundaries that limit free paths to 100 nm, at 300 K": {"pure": 92.0, "with_defects": 45.6}, "with boundaries that limit free paths to 1000 nm, at 300 K": {"pure": 230, "with_defects": 84.1}}, "below_which_half_of_the_heat_is_carried_by_relaxation_times_at_300_K": {"frequency_THz": {"pure": 4.9}, "free_path_nm": {"pure": 850}}, "mean_scattering_rates_of_phonons_at_300_K_per_ns": {"2 THz": {"by_the_defects": 0.45, "by_their_mass_alone": 0.024, "by_their_bonds_alone": 0.4, "in_the_pure_crystal": 2.2}, "3 THz": {"by_the_defects": 2.8, "by_their_mass_alone": 0.13, "by_their_bonds_alone": 2.2, "in_the_pure_crystal": 6.0}, "4 THz": {"by_the_defects": 16, "by_their_mass_alone": 0.45, "by_their_bonds_alone": 8.6, "in_the_pure_crystal": 5.8}, "6 THz": {"by_the_defects": 170, "by_their_mass_alone": 3.3, "by_their_bonds_alone": 230, "in_the_pure_crystal": 23}, "8 THz": {"by_the_defects": 180, "by_their_mass_alone": 18, "by_their_bonds_alone": 190, "in_the_pure_crystal": 35}, "12 THz": {"by_the_defects": 130, "by_their_mass_alone": 9.8, "by_their_bonds_alone": 130, "in_the_pure_crystal": 100}}}, "lowest_resonance": {"frequency_THz": 5.3}, "the_guest's_neighbours": [{"to": "3 Si", "distance_Å": 2.17, "stretching_constant_eV_per_Å2": 16.8}, {"to": "1 Si", "distance_Å": 2.2, "stretching_constant_eV_per_Å2": 15.0}], "C's_neighbours_in_the_pure_crystal": [{"to": "3 Si", "distance_Å": 1.88, "stretching_constant_eV_per_Å2": 10.4}, {"to": "1 Si", "distance_Å": 1.9, "stretching_constant_eV_per_Å2": 9.7}], "principal_stiffnesses_against_moving_that_atom_alone_eV_per_Å2": {"Al": [21.9, 22.7, 22.7], "C in the pure crystal": [23.9, 24.5, 24.5]}}}, "agreement": "At 300 K, 1e20 of these defects per cm³ lower the mean conductivity by 53% in r²SCAN, 56% in HSE06 and 58% in PBEsol. So the methods roughly agree on the added resistivity, whose largest value is 1.22 times the smallest. Beside that of the C that it replaces, the guest's mean stiffness is 1% lower in r²SCAN, 5% lower in HSE06 and 8% lower in PBEsol. In every method the change of the bonds alone scatters more than that of mass. The lowest resonance is at 6.0 THz in r²SCAN, 5.9 THz in HSE06 and 5.3 THz in PBEsol.", "structure": {"host": {"cell_in_Å": {"r²SCAN": {"a": 3.076, "c": 10.071}, "HSE06": {"a": 3.069, "c": 10.048}, "PBEsol": {"a": 3.079, "c": 10.08}}, "sites_in_r²SCAN": [["Si", "2a", 0.0, 0.0, 0.0], ["Si", "2b", 0.3333, 0.6667, 0.25], ["C", "2a", 0.0, 0.0, 0.1874], ["C", "2b", 0.3333, 0.6667, 0.4381]], "starting_structure": "a calculated one from the Alexandria database"}, "the_guest's_place_in_r²SCAN_as_fractions_of_the_cell": [0.335, 0.668, 0.438], "nearby_atoms_in_r²SCAN_in_Å_from_the_guest_with_x_along_a_and_y_in_the_plane_of_a_and_b": [["Al", 0.0, 0.0, 0.0], ["Si", 0.0, -2.04, 0.74], ["Si", -1.77, 1.02, 0.74], ["Si", 1.77, 1.02, 0.73], ["Si", 0.0, 0.0, -2.2], ["C", -1.58, 2.74, -0.01], ["C", 1.58, -2.74, -0.01], ["C", 3.17, 0.0, -0.01], ["C", 1.58, 2.74, -0.01], ["C", -3.17, 0.0, -0.01], ["C", -1.58, -2.74, -0.01], ["C", 0.0, -1.83, 2.61], ["C", -1.59, 0.91, 2.61], ["C", 1.58, 0.91, 2.61], ["C", 0.0, -1.84, -2.62], ["C", -1.59, 0.92, -2.62], ["C", 1.58, 0.91, -2.62]]}, "notes": {"on all the methods": ["These values are for this defect alone, spread at random, with no clusters or precipitates. The higher concentrations may be far more than the crystal can dissolve.", "A charged defect comes with free carriers or with other defects that balance its charge, and their own scattering is left out, as is any heat that carriers conduct. For a shallow dopant, the free carriers can scatter more than the dopant does.", "The charge's pull on the ions is included only within the supercell. In 16 tests in r²SCAN, carrying it on to 11 Å by Coulomb's law typically raised the added resistivity by about 10% (from −4 to +21%), so it's probably a little low here, unless other charges screen that pull. The rates at the lowest frequencies typically rose by half, and at most nearly threefold, while some others fell. In 56 more tests it moved the lowest resonance by over 10% in about a tenth, and at most by a factor of two.", "Spin–orbit coupling is left out.", "In r²SCAN, the added resistivity at 1e20 per cm³ changes by 2.5% without the finest mesh of wavevectors, by relaxation times, and by 6.1% if the second neighbours' own force constants come from the strain alone.", "In the small supercell, one k-point leaves a force of up to 0.11 eV/Å in r²SCAN on the structure that was relaxed with several. So the defect feels its periodic images strongly there, and the other methods' differences from r²SCAN are less sure.", "The pure crystal's own force constants and scattering rates were calculated once beforehand, in 392 core-hours, which the runs below leave out.", "VASP prints its BRMIX warning once in a charged cell's first, rough run, since that starts from neutral atoms' density. That one is harmless."]}, "run_times": ["r²SCAN relaxation in VASP, 2 runs (72 to 256 atoms): 850 to 960 s each on 32 vCPUs (Intel Xeon).", "r²SCAN relaxation in VASP (72 atoms): 70 s on 16 vCPUs (AMD EPYC).", "r²SCAN force constants in VASP (72 atoms): 1,041 s on 16 vCPUs (AMD EPYC).", "the change in the force constants, and the supercell's stability, 4 runs: 1 to 3 s each on 4 vCPUs (AMD EPYC, Intel Xeon).", "r²SCAN force constants in VASP, 3 runs (256 atoms): 1,739 to 2,842 s each on 32 vCPUs (AMD EPYC, Intel Xeon).", "the T-matrix, and the Boltzmann equation in phono3py, 3 runs: 251 to 390 s each on 16 vCPUs (AMD EPYC, Intel Xeon).", "the scattering's phase shifts, for any resonances, 3 runs: 92 to 97 s each on 16 vCPUs (AMD EPYC).", "HSE06 relaxation in VASP (72 atoms): 226 s on 16 vCPUs (AMD EPYC).", "HSE06 force constants in VASP (72 atoms): 1,370 s on 16 vCPUs (AMD EPYC).", "PBEsol relaxation in VASP (72 atoms): 63 s on 16 vCPUs (Intel Xeon).", "PBEsol force constants in VASP (72 atoms): 239 s on 16 vCPUs (AMD EPYC)."]}